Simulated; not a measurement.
{"formula": "Rb3LaHo2Se6", "space_group": "C2/m", "property": "orbital make-up of the electronic states", "method": {"name": "r²SCAN+rVV10, with Löwdin's projections of the states", "program": "our DFT code", "known_error": "In our tests on 61 crystals, our DFT code and VASP agreed within 0.05 eV on a centre and 1 point on a share nine times in ten, but another choice of orbitals often changes a share by 10 to 60% of itself, and typically moves a centre by 0.1 eV, or by 0.3 for an early metal's d and 0.7 for a metal's p."}, "notes": ["Our DFT code projects the states on free atoms' orbitals, made orthogonal by Löwdin's method, and our own script averages over energy, so counts and shares are approximate.", "A shell's centre is the mean energy of the middle 80% of its filled states, over all its element's atoms, and its marks are the means around their 10% and 90% points. Its count includes its share of the bonds, so a formally empty shell has one too.", "Energies are from the valence-band top, and states are counted down to −12 eV, or −17 for Rb 4p, La 5d, Ho 5d and Se 4p. A shell may have gaps between its marks, so its centre is a mean and needn't be a level. Weight in a distant band can pull a mark far out, and the centre too.", "The shares of the highest filled and the lowest empty state are means over any states that are degenerate with them. Those within 0.3 eV can differ, since a flatter band nearby can outweigh that state.", "The rest of the states lies in shells that aren't named, such as most elements' outer s, or in no orbital, as between the atoms. Most metals' empty p shells aren't projected on, so their neighbours' counts and shares take in part of that weight.", "The d shells of La and Ho are wide enough to take in part of the neighbours' states, so their weight in the filled states can be too high.", "The f shell of La is empty in the free atom, so its count is mixed in from other states, and its weight in the filled states depends much on the projection.", "These states are calculated without spin–orbit coupling, which would split Rb 4p and Se 4p.", "The remaining notes are on the crystal's structure and ground state.", "Ho is calculated as trivalent, with its 4f electrons held in the core, so their moment and levels are left out. Its PAW file is pslibrary's, regenerated with an added f projector that was set by agreement with VASP.", "The gap in r²SCAN+rVV10 is usually too narrow, but the 4f levels that are left out, above all Pr's and Tb's, can really lie inside a wide gap, and make the real one narrower still."], "structure": {"cell": {"a": 7.378, "b": 12.781, "c": 8.268, "beta": 107.34}, "sites": [["Rb", "2a", 0, 0, 0], ["Rb", "4g", 0, 0.3363, 0], ["La", "2d", 0, 0.5, 0.5], ["Ho", "4h", 0, 0.167, 0.5], ["Se", "4i", 0.2191, 0, 0.6982], ["Se", "8j", 0.24, 0.3265, 0.6993]], "relaxed_in": "r²SCAN+rVV10", "starting_structure": "a calculated one from the Alexandria database"}, "values": {"filled_shells": {"Rb 4p": {"electrons_per_atom": 6.0, "centre_eV": -10.38, "lower_mark_eV": -10.8, "upper_mark_eV": -10.2}, "La 5d": {"electrons_per_atom": 1.8, "centre_eV": null, "lower_mark_eV": null, "upper_mark_eV": -1.0}, "La 4f": {"electrons_per_atom": 0.2, "centre_eV": -0.82, "lower_mark_eV": -3.6, "upper_mark_eV": -0.3}, "Ho 5d": {"electrons_per_atom": 1.8, "centre_eV": null, "lower_mark_eV": null, "upper_mark_eV": -1.0}, "Se 4p": {"electrons_per_atom": 4.9, "centre_eV": -1.37, "lower_mark_eV": -2.5, "upper_mark_eV": -0.5}}, "shares_within_0.3_eV_of_the_valence_band_top_percent": {"Se 4p": 93, "La 4f": 2, "Ho 5d": 2, "La 5d": 1, "the rest": 2}, "shares_within_0.3_eV_of_the_conduction_band_bottom_percent": {"Ho 5d": 43, "La 5d": 29, "Se 4p": 7, "La 4f": 1, "the rest": 19}, "shares_of_the_highest_filled_state_percent": {"Se 4p": 95, "La 4f": 3, "the rest": 1}, "shares_of_the_lowest_empty_state_percent": {"Ho 5d": 44, "La 5d": 29, "Se 4p": 6, "the rest": 20}}, "ground_state": {"method": "r²SCAN+rVV10", "program": "our DFT code", "energy_above_hull_meV_per_atom": 7, "magnetic_order_without_4f_moments": "none"}, "notes_on_the_results": {"notes": ["Part of La 5d lies far down, among the s bands, which pull its lower mark down to −10.7 eV, and can pull its centre too, which comes out at −2.52 eV, so neither is given as a value.", "Part of Ho 5d lies far down, among the s bands, which pull its lower mark down to −11.0 eV, and can pull its centre too, which comes out at −2.56 eV, so neither is given as a value.", "The highest energy at which Rb 4p holds most of the states is −9.94 eV, and the next band begins 6.85 eV above that."]}, "run_times": {"this_property": ["Our DFT code, r²SCAN+rVV10 single point with density of states (12 atoms, 4×4×4 k-mesh, 567-point k-mesh for the density of states): 67 s on 16 vCPUs (Intel Xeon)."]}}